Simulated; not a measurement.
{"formula": "ZnAl3", "space_group": "Pm-3m", "property": "orbital make-up of the electronic states", "method": {"name": "r²SCAN, with Löwdin's projections of the states", "program": "our DFT code", "known_error": "In our tests on 61 crystals, our DFT code and VASP agreed within 0.05 eV on a centre and 1 point on a share nine times in ten, but another choice of orbitals often changes a share by 10 to 60% of itself, and typically moves a centre by 0.1 eV, or by 0.3 for an early metal's d and 0.7 for a metal's p."}, "notes": ["Our DFT code projects the states on free atoms' orbitals, made orthogonal by Löwdin's method, and our own script averages over energy, so counts and shares are approximate.", "A shell's centre is the mean energy of the middle 80% of its filled states, over all its element's atoms, and its marks are the means around their 10% and 90% points. Its count includes its share of the bonds, so a formally empty shell has one too.", "In our tests against measurement (in arXiv:1505.05245 and arXiv:2007.11150), r²SCAN put the d states of Zn and Cd 1.6 to 3.2 eV too high.", "Energies are from the Fermi level, and states are counted down to −17 eV. A shell may have gaps between its marks, so its centre is a mean and needn't be a level. Weight in a distant band can pull a mark far out, and the centre too.", "Densities of states are of both spins, and are converged to about 5%, except beside narrow peaks and in dips. Those at the Fermi level are averaged over about 0.1 eV, so beside a steep edge they take in its tail."], "caution": "Some of these results are doubtful; see the notes after them.", "structure": {"cell": {"a": 3.973}, "sites": [["Zn", "1a", 0, 0, 0], ["Al", "3c", 0, 0.5, 0.5]], "relaxed_in": "r²SCAN", "starting_structure": "a calculated one from the Materials Project"}, "values": {"filled_shells": {"Zn 3d": {"electrons_per_atom": 9.9, "centre_eV": -7.93, "lower_mark_eV": -8.2, "upper_mark_eV": -7.5}, "Al 3p": {"electrons_per_atom": 2.3, "centre_eV": -4.54, "lower_mark_eV": -9.0, "upper_mark_eV": -0.9}}, "states_at_the_fermi_level_per_eV_per_atom": 0.35, "mean_states_per_eV_per_atom_in_ranges_from_the_fermi_level": {"−1.5 to 0 eV": 0.33, "−0.3 to 0 eV": 0.37, "0 to 0.3 eV": 0.34, "0 to 1.5 eV": 0.35}, "shares_at_the_fermi_level_percent": {"Al 3p": 55, "Zn 3d": 1, "the rest": 44}, "states_at_the_fermi_level_per_eV_per_atom_of_its_element": {"Zn 3d": 0.019, "Al 3p": 0.25}}, "ground_state": {"method": "r²SCAN", "program": "our DFT code", "energy_above_hull_meV_per_atom": 41, "magnetic_order": "none"}, "notes_on_the_results": {"notes": ["Within 1.5 eV of the Fermi level the density of states, per eV and atom and averaged over about 0.1 eV, is highest (0.40) at +0.85 eV. Within 1.5 eV of the Fermi level it is lowest (0.29) at −1.35 eV.", "The rest of the states lies in shells that aren't named, such as most elements' outer s, or in no orbital, as between the atoms. At the Fermi level it is so large that the named shells are a poor description. Most metals' empty p shells aren't projected on, so their neighbours' counts and shares take in part of that weight.", "The remaining notes are on the crystal's structure and ground state.", "Another structure of this formula, one from Alexandria in space group R-3m, lies 21 meV per atom below the crystal."]}, "run_times": {"this_property": ["Our DFT code, r²SCAN single point with density of states (4 atoms, 9×9×9 k-mesh, 17×17×17 k-mesh for the density of states): 8 s on 4 vCPUs (Intel Xeon)."]}}